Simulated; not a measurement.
{"formula": "C8H2O4F4·2H2O", "space_group": "P2_1/c", "property": "electric field gradients and quadrupole couplings", "method": {"name": "r²SCAN+rVV10", "program": "dft", "known_error": "In our tests on 74 crystals, 83 quadrupole couplings of various elements lay typically 10% from the measured ones, and within 25% four times in five, though small ones can be far off."}, "notes": ["The gradients are for atoms at rest. Vzz is the tensor's principal value of largest size. A coupling is the size of eQVzz/h, for the isotope's tabulated quadrupole moment Q (Stone, IAEA, INDC(NDS)-0833, 2021). A site's number counts its element's sites in the structure's order.", "Our tests had no ²H. Where water or a CH₃, NH₃ or NH₄ group turns, a measured coupling is an average, and can be far smaller.", "The remaining notes are on the crystal's structure and ground state.", "In a crystal of molecules, the gap in r²SCAN+rVV10 was typically 35 to 45% narrower than by G₀W₀ in our tests."], "caution": "The crystal's structure or ground state is in some doubt; see the notes after the results.", "values": {"sites": {"C1": {"Vzz_1e21_V_per_m2": 3.91, "asymmetry": 0.71}, "C2": {"Vzz_1e21_V_per_m2": 1.11, "asymmetry": 0.34}, "C3": {"Vzz_1e21_V_per_m2": 3.83, "asymmetry": 0.74}, "C4": {"Vzz_1e21_V_per_m2": 3.28, "asymmetry": 0.47}, "H1": {"Vzz_1e21_V_per_m2": 1.58, "asymmetry": 0.14, "isotope": "2H", "quadrupole_coupling_size_MHz": 0.109, "highest_NQR_line_MHz": 0.086}, "H2": {"Vzz_1e21_V_per_m2": 3.69, "asymmetry": 0.14, "isotope": "2H", "quadrupole_coupling_size_MHz": 0.255, "highest_NQR_line_MHz": 0.2}, "H3": {"Vzz_1e21_V_per_m2": 3.59, "asymmetry": 0.12, "isotope": "2H", "quadrupole_coupling_size_MHz": 0.248, "highest_NQR_line_MHz": 0.194}, "O1": {"Vzz_1e21_V_per_m2": 12.1, "asymmetry": 0.14, "Vzz_axis": "at 49° to the line to its nearest atom, an H", "isotope": "17O", "quadrupole_coupling_size_MHz": 7.49, "highest_NQR_line_MHz": 2.24}, "O2": {"Vzz_1e21_V_per_m2": -13.8, "asymmetry": 0.35, "Vzz_axis": "at 89° to its shortest bond (to C)", "isotope": "17O", "quadrupole_coupling_size_MHz": 8.52, "highest_NQR_line_MHz": 2.5}, "O3": {"Vzz_1e21_V_per_m2": -14.8, "asymmetry": 0.66, "Vzz_axis": "at 86° to the line to its nearest atom, an H", "isotope": "17O", "quadrupole_coupling_size_MHz": 9.13, "highest_NQR_line_MHz": 2.56}, "F1": {"Vzz_1e21_V_per_m2": 28.9, "asymmetry": 0.18}, "F2": {"Vzz_1e21_V_per_m2": 28.6, "asymmetry": 0.19}}}, "structure": {"cell": {"a": 8.795, "b": 8.168, "c": 6.436, "beta": 100.37}, "sites": [["C", "4e", 0.0317, 0.0631, 0.2012], ["C", "4e", 0.1207, 0.5212, 0.3817], ["C", "4e", 0.1492, 0.0407, 0.0869], ["C", "4e", 0.2484, 0.5352, 0.2586], ["H", "4e", 0.332, 0.6643, 0.0562], ["H", "4e", 0.4584, 0.2174, 0.9612], ["H", "4e", 0.4781, 0.1312, 0.6138], ["O", "4e", 0.2315, 0.6518, 0.1195], ["O", "4e", 0.3582, 0.06, 0.7896], ["O", "4e", 0.4661, 0.7065, 0.963], ["F", "4e", 0.0707, 0.1251, 0.3951], ["F", "4e", 0.2923, 0.0772, 0.1824]], "relaxed_in": "r²SCAN+rVV10", "starting_structure": "a measured one from the Crystallography Open Database"}, "ground_state": {"method": "r²SCAN+rVV10", "program": "dft", "energy_above_hull_meV_per_atom": 213, "magnetic_order": "none"}, "notes_on_the_results": {"notes": ["By Löwdin's projections, O1's p orbital along the axis of Vzz holds 1.37 electrons, and the two across it 1.72 each on average; O2's p orbital along the axis of Vzz holds 1.81 electrons, and the two across it 1.49 each on average; O3's p orbital along the axis of Vzz holds 1.96 electrons, and the two across it 1.56 each on average. These counts move charge from anions to cations, so they compare only between sites with like neighbours, and to about 0.03 electron. In our tests such counts followed large changes of a gradient, but not always those of about 10%.", "The remaining notes are on the crystal's structure and ground state.", "The crystal's relaxation moved far from the starting structure.", "Its volume ends 7% smaller and its cell's c ends 12% shorter than in the measured structure from which it began. The calculation leaves out thermal and zero-point expansion."]}, "run_times": {"this_property": ["r²SCAN+rVV10 single point with electric field gradients (48 atoms, 90 k-points): 11 s on 16 vCPUs (AMD EPYC).", "r²SCAN+rVV10 single point (48 atoms, 90 k-points): 31 s on 16 vCPUs (Intel Xeon).", "Together these used 11 vCPU-minutes."]}}